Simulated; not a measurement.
{"material": "Pmc2₁ AlGaN₂(010) on Fm-3m Rh(100)", "what": "A dielectric film's permittivity, and the inverse capacitance of its ideal interface, calculated in r²SCAN+rVV10", "check_against_measurements": "The interface capacitance from this method failed its check against measurements, so it is only an ideal, abrupt interface's and shouldn't be taken for a real device's. On six measured capacitors it did worse than guessing, being about 60 m²/F too low for two of amorphous Al₂O₃, for which sapphire stood in, and from 7 too low to 9 too high for the others. The permittivities were far better than guessing, but also missed the bars that were set beforehand: the static one through a few crystals with soft modes, and the electronic one narrowly.", "cell": {"method": "Both lattices are from r²SCAN+rVV10 in VASP, and the electrode is strained to fit the film. This is the pair's smallest fit, whose faces needn't be those that would grow. The learned potential PET-MAD, with D3's dispersion, relaxed 32 placings and chose the endings and how the two lie. r²SCAN+rVV10 in our DFT code then relaxed the stack to 0.01 eV/Å, within any symmetry that it nearly had, and with the electrode's last 3 Å held where that potential left it. The DFT runs have no spin. It wasn't searched for unstable modes, and nothing tests whether the two would react.", "film": {"bulk_lattice_lengths_A": [3.141, 5.435, 5.088], "atoms": 96, "thickness_between_outer_atoms_A": 19.9, "plane_at_the_interface_before_relaxing": "3 N and 3 Ga"}, "electrode": {"bulk_lattice_lengths_A": [3.795, 3.795, 3.795], "atoms": 42, "thickness_between_outer_atoms_A": 9.7, "plane_at_the_interface_before_relaxing": "7 Rh", "strain_in_the_plane": "−0.1% and −4.8%"}, "shortest_distance_across": "2.08 Å, from the electrode's Rh to the film's N"}, "warnings": ["The film is one ordered cell that stands in for an alloy, and its face is named on that cell's axes."], "definitions": "The permittivity is along the film's normal. For a film of thickness t, 1/C per area is t/(ε ε₀) plus this one interface's inverse capacitance, and a capacitor's other interface adds its own. t counts from where the film would begin if all its atoms had the density of its middle, and each Å by which that plane is moved into the film adds 11.29/ε m²/F. A negative value only means that the film acts thinner than t. The added oxide thickness is the same quantity in Å of SiO₂. The electrode's imperfect screening is included. A small part of that, the Fermi level's rise within its bands, was worked out from its levels outside the program. Here t counts from 1.01 Å above the electrode's highest atom. Our DFT code's own output counts t from the input's dielectric_boundary, midway between the two sides, and lacks that small part, so it prints another value.", "with_relaxed_ions": {"method": "r²SCAN+rVV10, on 5×3 k-points with 0.15 eV of Gaussian smearing. A charged sheet over the film draws in 3×10¹² electrons per cm², and the values come from a straight line through the potential's change in the film. The ions relax in its field, at 0 K, with the film free along its normal and in shear but clamped in its plane. Constant forces cancel those that the first relaxation left.", "program": "Our DFT code (PAW, 500 eV)", "known_error": "The permittivity was a median of 4% from measurements at room temperature, on 39 crystals, but four of the five measured above 30 came out 18 to 110% too high. The inverse capacitance failed its check, and in trials on about 40 stacks a thicker film, a tighter relaxation or an electrode's finer k-mesh moved it by up to 0.8 m²/F, but for one that then fell into another structure.", "warnings": ["Some of these results are doubtful; see the notes after them."], "errors_from_the_lines_bend_and_any_leak_alone": {"permittivity": 0.2, "inverse_capacitance_m2_per_F": 0.3}, "static_permittivity": 8.77, "inverse_interface_capacitance_m2_per_F": -1.1, "added_oxide_thickness_A": -0.4, "notes_on_the_results": {"warnings": ["The gate stack's results may be inaccurate because the permittivity varies by 1.9% near the middle of the film. Use a thicker film of one material."]}}, "with_frozen_ions": {"method": "r²SCAN+rVV10, on 5×3 k-points with 0.15 eV of Gaussian smearing. A charged sheet over the film draws in 3×10¹² electrons per cm², and the values come from a straight line through the potential's change in the film. The ions are frozen.", "program": "Our DFT code (PAW, 500 eV)", "known_error": "The permittivity was 5% too high on average, against 36 measured crystals. This inverse capacitance wasn't compared with measurements. A k-mesh twice as fine moved it by up to 0.3 m²/F on ten electrodes. VASP repeated it within 0.5 on five of the six stacks that had a value in both codes.", "warnings": ["Some of these results are doubtful; see the notes after them."], "errors_from_the_lines_bend_and_any_leak_alone": {"permittivity": 0.05, "inverse_capacitance_m2_per_F": 0.3}, "electronic_permittivity": 4.76, "inverse_interface_capacitance_m2_per_F": -1.9, "added_oxide_thickness_A": -0.6, "notes_on_the_results": {"warnings": ["The gate stack's results may be inaccurate because the permittivity varies by 1.1% near the middle of the film. Use a thicker film of one material."]}}, "bulk_crystal": {"method": "The dielectric response of the film's bulk crystal in r²SCAN+rVV10, along the film's normal, at 0 K and in a fixed cell", "program": "our DFT code", "known_error": "Against measurements, the electronic value was 5% too high on average (41 crystals). The static one was a median of 5% off (43), but up to 60% too high where a mode is soft, and over three times too high in rutile.", "pressure_at_this_lattice_GPa": -0.4, "static_permittivity": 8.62, "electronic_permittivity": 4.74}, "structure": {"about": "As relaxed above. The first 96 atoms are the film's.", "cell_in_the_plane_A": [[3.141, 5.088], [-6.283, 5.088]], "symbols": "Ga N Al N N Al N Ga Ga N Al N N Al N Ga Ga N Al N N Al N Ga Ga N Al N N Al N Ga Ga N Al N N Al N Ga Ga N Al N N Al N Ga Ga N Al N N Al N Ga Ga N Al N N Al N Ga Ga N Al N N Al N Ga Ga N Al N N Al N Ga Ga N Al N N Al N Ga Ga N Al N N Al N Ga Rh Rh Rh Rh Rh Rh Rh Rh Rh Rh Rh Rh Rh Rh Rh Rh Rh Rh Rh Rh Rh Rh Rh Rh Rh Rh Rh Rh Rh Rh Rh Rh Rh Rh Rh Rh Rh Rh Rh Rh Rh Rh", "positions_A": "-3.14 5.24 37.28; -3.14 7.04 37.47; -1.57 7.61 36.72; -4.72 4.41 36.61; -1.57 6.98 34.87; -1.57 5.10 34.79; -3.14 9.59 33.96; -3.14 7.62 33.95; -3.14 5.09 32.10; -3.15 7.05 32.08; -1.57 7.63 31.21; -4.72 4.43 31.17; -1.57 6.98 29.44; -1.57 5.09 29.40; -3.14 9.59 28.53; -3.15 7.63 28.51; -3.15 5.09 26.67; -3.15 7.05 26.65; -1.57 7.63 25.78; -4.72 4.43 25.74; -1.58 6.98 24.01; -1.57 5.09 23.97; -3.15 9.59 23.09; -3.15 7.63 23.08; -3.14 5.09 21.23; -3.15 7.05 21.23; -1.57 7.63 20.37; -4.71 4.43 20.30; -1.59 6.93 18.63; -1.56 5.05 18.49; -3.14 9.58 17.71; -3.16 7.62 17.66; 0.00 0.15 37.27; 0.00 1.95 37.47; -4.72 7.61 36.72; 1.57 4.41 36.61; -4.72 6.98 34.87; -4.72 5.10 34.79; 0.00 4.50 33.96; 0.00 2.53 33.95; 0.00 0.01 32.10; 0.00 1.96 32.08; 1.57 2.54 31.21; 1.57 4.43 31.17; -4.72 6.98 29.44; -4.72 5.09 29.40; 0.00 4.50 28.53; 0.00 2.55 28.51; 0.00 0.00 26.67; 0.00 1.96 26.65; 1.57 2.54 25.78; 1.57 4.43 25.74; -4.72 6.98 24.01; -4.72 5.09 23.97; 0.00 4.50 23.10; 0.00 2.54 23.08; -3.15 10.17 21.23; -0.01 1.95 21.23; 1.56 2.54 20.37; 1.56 4.43 20.29; -4.74 6.96 18.62; -4.70 5.07 18.51; 0.02 4.52 17.53; -0.04 2.44 17.65; 0.00 5.24 37.27; 0.00 7.04 37.47; -1.57 2.52 36.72; -1.57 4.41 36.61; -1.57 1.89 34.87; 1.57 5.10 34.79; -3.14 4.50 33.96; 0.00 7.62 33.95; 0.00 5.09 32.10; 0.00 7.05 32.08; -1.57 2.54 31.21; -1.57 4.43 31.17; -1.57 1.89 29.44; 1.57 5.09 29.40; -3.15 4.50 28.53; -3.15 2.55 28.51; 0.00 5.09 26.68; 0.00 7.05 26.65; -1.57 2.54 25.78; -1.57 4.43 25.74; -1.57 1.89 24.02; 1.57 5.09 23.97; -3.14 4.51 23.09; -3.15 2.55 23.09; 0.00 5.09 21.24; -0.01 7.05 21.24; -1.58 2.55 20.38; -1.56 4.43 20.29; -1.60 1.86 18.63; 1.56 5.08 18.50; -3.13 4.42 17.72; -0.04 7.55 17.62; 0.34 1.77 6.00; 3.03 5.04 7.88; 0.34 1.77 9.81; 3.03 5.03 11.77; 0.34 1.77 13.69; 3.06 5.04 15.70; -1.00 3.95 6.00; -1.45 2.13 7.88; -1.01 3.95 9.81; -1.45 2.13 11.76; -1.02 3.95 13.70; -1.45 2.13 15.52; 1.24 5.40 6.00; 0.79 3.59 7.88; 1.24 5.40 9.82; 0.79 3.59 11.75; 1.25 5.40 13.69; 0.80 3.60 15.62; -2.35 6.13 6.00; -2.80 4.31 7.88; -2.35 6.13 9.81; -2.80 4.31 11.77; -2.34 6.12 13.70; -2.83 4.33 15.66; -0.10 7.58 6.00; -0.56 5.77 7.88; -0.11 7.58 9.81; -0.56 5.76 11.76; -0.11 7.56 13.68; -0.54 5.78 15.73; -3.70 8.31 6.00; -4.15 6.49 7.88; -3.70 8.31 9.80; -4.15 6.49 11.76; -3.72 8.31 13.69; -4.14 6.51 15.53; -4.59 4.68 6.00; -1.90 7.95 7.88; -4.60 4.67 9.82; -1.90 7.94 11.75; -4.60 4.68 13.68; -1.90 7.94 15.48"}, "run_times": ["structure search with the learned potential PET-MAD and D3 (138 atoms): 338 s on 16 vCPUs (AMD EPYC).", "r²SCAN+rVV10 relaxation of the stack in our DFT code (138 atoms): 504 s on 16 vCPUs (AMD EPYC).", "r²SCAN+rVV10 gating of the stack with frozen ions in our DFT code (138 atoms): 919 s on 16 vCPUs (AMD EPYC).", "r²SCAN+rVV10 gating of the stack with relaxed ions in our DFT code (138 atoms): 1,841 s on 32 vCPUs (AMD EPYC).", "r²SCAN+rVV10 dielectric response of the bulk crystal in our DFT code (8 atoms): 27 s on 16 vCPUs (AMD EPYC)."]}